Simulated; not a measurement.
{"formula": "Ba3IrN3", "space_group": "P6_3/m", "property": "magnetic moments under pressure", "method": {"name": "r²SCAN, from cells of slightly less and more volume with the shape and atoms relaxed, at 0 K", "program": "dft", "known_error": "In our tests of r²SCAN on three strongly magnetic metals, the net moment's fall with pressure was within 12% of the measured one in two of them, but three times too small in YFe₂, and in 29 crystals whose d ln m/d ln V was 1 or more, another meta-GGA found no magnetic order in half, and typically differed by a factor of two in the rest."}, "notes": ["The values leave out spin–orbit coupling.", "The remaining notes are on the crystal's structure and ground state.", "r²SCAN can give a metal moments that are too large, or that the real one lacks, and can choose the wrong order."], "values": {"log_moment_slope_with_log_volume": 1.49, "hydrostatic_bulk_modulus_GPa": 56.7}, "structure": {"cell": {"a": 8.127, "c": 5.585}, "sites": [["Ba", "6h", 0.3634, 0.1007, 0.25], ["Ir", "2c", "1/3", "2/3", 0.25], ["N", "6h", 0.1134, 0.6849, 0.25]], "relaxed_in": "r²SCAN", "starting_structure": "a calculated one from the Materials Project"}, "ground_state": {"method": "r²SCAN", "program": "dft", "energy_above_hull_meV_per_atom": 52, "magnetic_order": "antiferromagnetic"}, "notes_on_the_results": {"notes": ["With 2% less and more volume (steps of 0.02 in ln V), and the shape and atoms relaxed, in the same magnetic order, the pressure changes by +1.20 and −1.06 GPa, which is a bulk modulus of 56.7 GPa. Each 1% of volume changes a by 0.36% and c by 0.29%.", "The integral of the spin density's size, which is 0.18 μB per atom, changes by −3.13% when squeezed and by +2.83% when stretched, so d ln m/d ln V is 1.49."]}, "run_times": {"this_property": ["r²SCAN relaxation in a fixed cell, 7 runs (14 atoms, 324 k-points, spin-polarised): from 41 s (1 step) to 87 s (5 steps) on 16 vCPUs (AMD EPYC), summing to 6.4 min."]}}